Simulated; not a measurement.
{"property": "binding of a point defect to a dislocation", "host": "GaN", "host_structure": "wurtzite", "dislocation": "threading screw (c-type) dislocation", "burgers_vector": "[0001], 5.18 Å long", "line": "[0001]", "form": "a bonding that the learned potential proposed", "defect": "Mg in place of Ga", "series": ["Substitutes for Ga, and its vacancy, at the threading screw (c-type) dislocation in GaN, by defect", "Mg in place of Ga at the dislocations of GaN, by dislocation"], "definition": "The defect's energy in the perfect crystal less that at its best place found at the core, each over the same cell without it, so that a positive value means attraction. The defect is defined by the atoms added and removed, and may take any shape. The main value has the Fermi level at the middle of each method's own gap, and on each side the charge that HSE06 makes stable there, among those found. The cores' own bands keep their filling.", "cell": "A periodic cell of 672 atoms, 10.4 Å long along the line, has two straight dislocations of opposite sign. Each lies 18 Å from the nearest other, and the cell was strained to cancel its mean stress, except along the line. One dislocation takes the defect.", "method": "Plane-wave PAW DFT in our DFT code, at 0 K, with no vibrations or spin–orbit coupling. Every run has a cutoff of 330 eV (the middle of its fade, and below the program's default for many elements) and Gaussian smearing of 0.01 eV. r²SCAN relaxed the structures, at its own lattice. The values in HSE06 and a dielectric-dependent r²SCAN hybrid (18.4% exact exchange, which is 1/ε∞ in r²SCAN) are single points on those. Each supercell's energy follows our DFT code's search for lower electronic states, magnetic ones included. The reference is a perfect supercell of 672 atoms with the same length along the line. Forces are under 0.02 eV/Å, at the k-point (¼, ¼, ¼). Charged cells have Kumagai and Oba's correction, with r²SCAN's static permittivity (a mean of 9.9), and the two cells are aligned by the potential at the atoms farthest from the cores. A charge counts only where our own test finds its carriers bound to the defect, and not spread through the cell or along a core. A carrier that only a hybrid's own relaxation would trap is missed.", "search": "At the core the learned potential PET-MAD made 62 relaxations, from unlike sites and from random leaps. At each charge of the main search another learned potential relaxed 42 starts. DFT relaxed 33 structures: the lowest of those and some sites picked for their strain or bonding, and at other charges its own lowest and some with a bond opened. The perfect crystal was searched likewise, with 4 in DFT.", "known_errors": "This kind of calculation missed its small check against measurements. In Si, r²SCAN binds neutral O 44% and neutral B 90% more strongly than measured, and neutral Au 53% more weakly, though measurements average over sites. A weaker check of sites, mostly against images of nitride alloys, passed with 9 of 10: in eight cases in GaN, AlN and diamond (four from one experiment) r²SCAN puts the solute on the observed side of the core, as its size alone would, and in GaN it picks the dislocation that gathers more Al, but not the one that gathers more Mg. Binding energies in other hosts, and the charge levels, are unchecked. In 15 repeats, a cell with 1.8 times the atoms changed r²SCAN's binding by 0.025 eV (3%) on average, and by up to 0.08 eV (20%) for a charged dopant in GaAs. In 5, a longer line changed it by 0.016 eV (1%) on average. In 29 random cases, two searches from different seeds, one twice as wide and neither with exchanges of atoms, gave main values within 0.05 eV in 25. For a vacancy and an interstitial in SiC they differed by 0.6 and 0.7 eV (19 and 66%). In 6 cases the energy at some charge differed by over 0.1 eV, so the other charges and the levels are less sure. On 67 bindings in 14 semiconductors, r²SCAN in VASP differed by 0.024 eV (2%) on average, and at most by 0.18 eV (43%), for Cu in InP. That leaves out five in which VASP ended in another spin state, and those in which it gave no value. In 58 tests of r²SCAN, PBEsol and RPBE on small cells, these settings gave forces within 0.5% of those at 600 eV with the default cores.", "charge": {"at_the_core": 1, "in_the_perfect_crystal": -1}, "binding_energy_eV": {"r²SCAN": 0.67, "HSE06": 0.92, "dielectric-dependent r²SCAN hybrid": 0.85}, "agreement": "All find attraction. They span 0.25 eV, or 31% of their mean size.", "by_charge": {"+3": {"r²SCAN at the core": "leaves holes in a band", "r²SCAN in the perfect crystal": "not calculated"}, "+2": {"r²SCAN at the core": "leaves holes in a band", "r²SCAN in the perfect crystal": "not calculated"}, "+1": {"r²SCAN at the core": "4 N at 1.99–2.12 Å, 0.0 μB", "r²SCAN in the perfect crystal": "leaves holes in a band"}, "0": {"r²SCAN at the core": "4 N at 2.04–2.27 Å, 1.0 μB", "r²SCAN in the perfect crystal": "4 N at 2.04–2.05 Å, 1.0 μB", "binding_eV": {"r²SCAN": 1.91, "HSE06": 2.33}}, "−1": {"r²SCAN at the core": "4 N at 2.05–2.24 Å, 0.0 μB", "r²SCAN in the perfect crystal": "4 N at 2.04–2.05 Å, 0.0 μB", "binding_eV": {"r²SCAN": 0.7, "HSE06": 0.73}}}, "charge_levels": {"about": "Transitions between the charges that count, in eV above the perfect crystal's valence edge, so with no shallow, hydrogen-like ones. HSE06 has only the charges that r²SCAN makes stable, or nearly so, in or near its gap, at the core or in the crystal. The core's are given only within the window in which the clean core stays neutral, as judged by the clean array's bands and by opening a bond to trap two carriers, with like trials of one.", "r²SCAN": {"crystal's_gap": 2.37, "in_the_perfect_crystal": {"0/−1": 0.07}, "window": [1.02, 2.25], "at_the_core": {"+1/0": 1.06, "0/−1": 1.28}, "binding_eV_with_the_Fermi_level_at_the_window's_ends": [1.0, 0.7]}, "HSE06": {"crystal's_gap": 3.21, "in_the_perfect_crystal": {"0/−1": 0.11}, "window": [1.36, 3.07], "at_the_core": {"+1/0": 1.69, "0/−1": 1.71}, "binding_eV_with_the_Fermi_level_at_the_window's_ends": [1.41, 0.73]}}, "by_place": {"about": "r²SCAN's binding at each unlike place that it relaxed, with the charge −1 there and in the perfect crystal.", "columns": ["x from the core's middle (Å)", "y", "the clean site's volume (% over the crystal's)", "nearest atoms", "binding (eV)"], "rows": [[1.8, 2.0, 2.4, "4 N at 2.05–2.24 Å", 0.7], [0.2, 3.0, 0.9, "4 N at 2.02–2.24 Å", 0.57], [-1.3, 2.2, -1.7, "4 N at 2.02–2.18 Å", 0.48], [-2.8, -0.5, 0.9, "4 N at 2.04–2.19 Å", 0.44], [0.2, -2.4, 4.3, "4 N at 2.04–2.16 Å", 0.37], [1.9, 0.3, -2.9, "4 N at 1.99–2.15 Å", 0.24], [-10.8, -8.9, 0.0, "4 N at 2.03–2.05 Å", -0.02, "between the dislocations"], [1.9, -3.5, -3.5, "4 N at 1.99–2.03 Å", -0.14], [0.4, -1.0, 9.0, "3 N + 1 Ga at 1.96–2.34 Å", -1.33]]}, "structures_in_r²SCAN": {"about": "Of the main states. Atoms are given in Å from the guest, with z along the line, and at the core y normal to {1-100}. The crystal's nearest neighbours are 1.95 Å apart. A Löwdin charge depends on its basis, and suits only a comparison of the two places.", "clean_core": {"period_ang": 5.18, "in_5.18_ang_of_line": {"rings_of_3_4_5_or_7_atoms": {"4": 2, "7": 12}, "atoms_without_their_four_usual_neighbours": {"Ga bonded to 1 Ga and 3 N": 2, "N bonded to 3 Ga and 1 N": 2}}, "shortest_and_longest_bonds_ang": {"Ga–N": [1.88, 2.18], "Ga–Ga": [2.25, 2.25], "N–N": [1.48, 1.48]}, "least_and_greatest_bond_angle_deg": [73, 135]}, "at_the_core": {"ang_from_the_core's_middle": 2.6, "clean_site's_Voronoi_volume_percent_over_the_crystal's": -1.7, "clean_site's_neighbours": {"N": 4}, "electron's_potential_energy_at_the_clean_site_over_the_far_atoms'_eV": -0.38, "nearest_atoms": "4 N at 1.99–2.12 Å", "ang_off_its_site": 0.22, "host_atoms_that_moved_over_0.3_bonds": 1, "Lowdin_charge_e": 1.65, "moment_added_to_the_cell_muB": 0.0, "charge_correction_eV": 0.04, "atoms": ["Mg 0.00 0.00 0.00", "N -1.79 0.74 -0.45", "N 0.68 -1.86 -0.28", "N -0.31 -0.34 2.03", "N 1.50 0.81 -1.26", "Ga 1.37 0.67 2.12", "Ga -0.17 -1.87 -2.16", "Ga 1.53 2.56 -0.51", "Ga -1.74 0.80 -2.37", "Ga -1.71 2.58 0.03", "N 1.52 -2.70 0.05", "N 3.02 -0.11 0.87", "N -0.25 -0.18 -3.17", "N 1.40 2.49 1.47", "Ga 3.08 -0.20 -1.12", "Ga -3.27 -0.13 0.52", "Ga -1.72 0.74 2.79"]}, "in_the_perfect_crystal": {"nearest_atoms": "4 N at 2.04–2.05 Å", "ang_off_its_site": 0.03, "host_atoms_that_moved_over_0.3_bonds": 0, "Lowdin_charge_e": 1.64, "moment_added_to_the_cell_muB": 0.0, "charge_correction_eV": 0.05, "atoms": ["Mg 0.00 0.00 0.00", "N 0.00 1.93 -0.65", "N 1.67 -0.97 -0.65", "N -1.67 -0.97 -0.65", "N 0.00 0.00 2.05", "Ga 0.00 1.85 -2.56", "Ga 1.60 -0.92 -2.56", "Ga -1.60 -0.92 -2.56", "Ga -1.58 2.76 0.01", "Ga 1.58 2.76 0.01", "Ga 3.18 -0.01 0.01", "Ga -3.18 -0.01 0.01", "Ga -1.60 -2.75 0.01", "Ga 1.60 -2.75 0.01", "Ga 0.00 1.82 2.61", "Ga 1.58 -0.91 2.61", "Ga -1.58 -0.91 2.61", "N 0.00 0.00 -3.20"]}}, "run_times": ["r²SCAN relaxation of the host alone in the dipole's cell, with a search for lower electronic states, in our DFT code (672 atoms): 733 s on 32 vCPUs (AMD EPYC).", "a search of a defect's sites and shapes, with the learned potential PET-MAD, 2 runs (672 atoms): 296 to 335 s each on 16 vCPUs (AMD EPYC).", "r²SCAN relaxation of the defect in the dipole's cell, with a search for lower electronic states, in our DFT code, 22 runs (672 atoms): 762 to 23,256 s each on 32 vCPUs (AMD EPYC, Intel Xeon).", "relaxations with a learned potential, and not DFT, 8 runs (672 atoms): 7 to 13 s each on one shared H100.", "r²SCAN relaxation of the defect in the dipole's cell, with a search for lower electronic states, in our DFT code, 11 runs (672 atoms): 66 to 495 s each on one H100.", "r²SCAN relaxation of the host after the guest has left, in the dipole's cell, with a search for lower electronic states, in our DFT code (672 atoms): 47 s on one H100.", "HSE06 single point of the defect in the dipole's cell, with a search for lower electronic states, in our DFT code (672 atoms): 108 s on one H100.", "HSE06 single point of the host alone in the dipole's cell, with a search for lower electronic states, in our DFT code (672 atoms): 83 s on one H200.", "HSE06 single point of the defect in the dipole's cell, with a search for lower electronic states, in our DFT code, 2 runs (672 atoms): 86 to 89 s each on one H200.", "r²SCAN relaxation of carriers that the clean core traps, in the dipole's cell, with a search for lower electronic states, in our DFT code, 8 runs (672 atoms): 875 to 9,835 s each on 32 vCPUs (AMD EPYC, AMD EPYC 9755, Intel Xeon).", "HSE06 single point of carriers that the clean core traps, in the dipole's cell, with a search for lower electronic states, in our DFT code (672 atoms): 83 s on one H200.", "HSE06 single point of carriers that the clean core traps, in the dipole's cell, with a search for lower electronic states, in our DFT code, which lacked memory, which ended unfinished, 2 runs: 1,740 to 2,451 s each on 60 vCPUs (AMD EPYC).", "HSE06 single point of carriers that the clean core traps, in the dipole's cell, with a search for lower electronic states, in our DFT code, 2 runs (672 atoms): 4,085 to 4,305 s each on 32 vCPUs (Intel Xeon).", "dielectric-dependent r²SCAN hybrid single point of the defect in the dipole's cell, with a search for lower electronic states, in our DFT code (672 atoms): 182 s on one H100.", "dielectric-dependent r²SCAN hybrid single point of the host alone in the dipole's cell, with a search for lower electronic states, in our DFT code (672 atoms): 111 s on one H100.", "r²SCAN relaxation of the host alone in the perfect supercell, with a search for lower electronic states, in our DFT code (672 atoms): 531 s on 32 vCPUs (AMD EPYC).", "r²SCAN relaxation of the defect in the perfect supercell, with a search for lower electronic states, in our DFT code, 4 runs (672 atoms): 690 to 1,474 s each on 32 vCPUs (AMD EPYC).", "HSE06 single point of the defect in the perfect supercell, with a search for lower electronic states, in our DFT code (672 atoms): 110 s on one H100.", "HSE06 single point of the host alone in the perfect supercell, with a search for lower electronic states, in our DFT code (672 atoms): 81 s on one H100.", "HSE06 single point of the defect in the perfect supercell, with a search for lower electronic states, in our DFT code (672 atoms): 88 s on one H200.", "dielectric-dependent r²SCAN hybrid single point of the defect in the perfect supercell, with a search for lower electronic states, in our DFT code (672 atoms): 106 s on one H200.", "dielectric-dependent r²SCAN hybrid single point of the host alone in the perfect supercell, with a search for lower electronic states, in our DFT code (672 atoms): 99 s on one H200."]}